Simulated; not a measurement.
{"formula": "K(NH3)2I", "space_group": "C2/c", "property": "relaxed structure and formation energy", "method": {"name": "r²SCAN+rVV10", "program": "dft", "known_error": "On layered crystals in our tests, it missed measured formation enthalpies by 0.08 eV per atom and volumes by 1.9% on average. Its competing phases and elements may have used any of our builds. Put on one zero, their energies agreed within 0.13 meV per atom in nine of ten, but about one magnetic run in fifty ended in another state."}, "notes": ["The values with spin–orbit coupling rest on a further run, with no atom moved. All the others leave it out.", "The hull is built from a list of measured and predicted phases of these elements, in the same method. Most of those were relaxed by a learned potential and then loosely by DFT, which in a few left the potential's cell as it was.", "The formation energy leaves out zero-point energy, which matters with so much hydrogen, and in our tests those of compounds rich in N–H bonds lay 0.06 to 0.19 eV per atom below their measured enthalpies.", "A label such as H1 counts that element's sites, in the structure's order.", "The formation energy is relative to bcc K, N₂ molecules, H₂ molecules and solid I₂.", "Our list of phases has no other structure of this formula, so none was compared.", "The gap in r²SCAN+rVV10 is typically 20 to 30% too narrow, by our tests.", "With spin–orbit coupling a gap in r²SCAN+rVV10 is usually too narrow, so it needn't be nearer the real one than the gap without."], "structure": {"cell": {"a": 6.578, "b": 14.407, "c": 6.897, "beta": 120.76}, "sites": [["K", "4e", 0, 0.0028, 0.25], ["N", "8f", 0.1832, 0.1445, 0.6005], ["H", "8f", 0.0719, 0.1986, 0.5737], ["H", "8f", 0.2306, 0.34, 0.4831], ["H", "8f", 0.1923, 0.3531, 0.232], ["I", "4e", 0, 0.6146, 0.25]], "relaxed_in": "r²SCAN+rVV10", "before_relaxation": {"source": "a calculated one from the Alexandria database", "space_group": "C2/c", "cell": {"a": 6.705, "b": 14.713, "c": 7.023, "beta": 114.84}, "sites": [["K", "4e", 0, 0.0215, 0.25], ["N", "8f", 0.1925, 0.1372, 0.6312], ["H", "8f", 0.1039, 0.1961, 0.6122], ["H", "8f", 0.2035, 0.352, 0.4401], ["H", "8f", 0.2075, 0.3657, 0.2107], ["I", "4e", 0, 0.6198, 0.25]]}}, "values": {"formation_energy_eV_per_atom": -0.624, "energy_above_hull_meV_per_atom": 6, "cohesive_energy_eV_per_atom": 3.22, "band_gap_eV": 4.19, "gap_is_direct": true, "least_direct_gap_eV": 4.19, "density_g_per_cm3": 2.37, "volume_Å3_per_atom": 14.04, "magnetic_order": "none", "formation_energy_with_spin_orbit_eV_per_atom": -0.622, "band_gap_with_spin_orbit_eV": 3.98, "least_direct_gap_with_spin_orbit_eV": 3.98, "dimensions_of_bonding": 2, "is_polar": false, "nearest_neighbours_Å": {"N–H": 1.02, "K–N": 2.88, "H–I": 2.93}, "neighbours": {"K": "4 N (2 at 2.88 and 2 at 2.91 Å), 2 K at 3.45 Å and 4 I (2 at 3.66 and 2 at 3.74 Å)", "N": "3 H at 1.02 Å and 2 K at 2.88 and 2.91 Å (K–N–K 73°)", "H1": "1 N at 1.02 Å, facing 1 I at 3.09 Å (N–H···I 147°)", "H2": "1 N at 1.02 Å, facing 1 N at 2.99 Å (N–H···N 122°, beyond van der Waals contact)", "H3": "1 N at 1.02 Å, facing 1 I at 2.93 Å (N–H···I 156°)", "I": "4 H (2 at 2.93 and 2 at 3.00 Å) (bonded to other atoms) and 4 K (2 at 3.66 and 2 at 3.74 Å)"}, "lowest_mixture_of_other_formulas": [{"formula": "NH3", "space_group": "P2_13", "share_of_atoms": 0.8, "formation_energy_eV_per_atom": -0.365, "structure_is_from": "the Materials Project"}, {"formula": "KI", "space_group": "Fm-3m", "share_of_atoms": 0.2, "formation_energy_eV_per_atom": -1.693, "structure_is_from": "the Materials Project"}], "energy_above_that_mixture_meV_per_atom": 6}, "notes_on_the_results": {"notes": ["DFT reaches this structure both by itself and after a learned potential has taken the relaxation's first steps. No distortion of lower symmetry was looked for, except any that an order of spins or orbitals brings, so the crystal may be unstable against one.", "The strongest bonds, judged by their lengths, form layers, and the shortest contact between those is H–H at 2.51 Å. Between atoms other than H it is N–N at 3.63 Å.", "No moments survive from a start with parallel spins.", "The band gap is direct, at Γ."]}, "run_times": {"relaxation_and_ground_state": ["The learned potential PET-MAD, first guess at the structure, which DFT may not use (20 atoms): 18 s on 4 vCPUs (AMD EPYC).", "r²SCAN+rVV10 single point, 2 runs (20 atoms, spin-polarised): 8 s (40 k-points) and 10 s (36 k-points) on 16 vCPUs (Intel Xeon).", "r²SCAN+rVV10 single point (20 atoms, 3×3×3 k-mesh): 13 s on 4 vCPUs (Intel Xeon).", "r²SCAN+rVV10 relaxation, 4 runs (20 atoms): from 7 s (3×3×3 k-mesh, 2 steps) to 15 s (3×3×3 k-mesh, 9 steps) on 16 vCPUs (Intel Xeon), summing to 48 s.", "r²SCAN+rVV10 single point with band energies (20 atoms, 40 k-points, bands at 96 k-points): 16 s on 16 vCPUs (Intel Xeon).", "r²SCAN+rVV10 single point with band energies (20 atoms, 40 k-points, bands at 5 k-points): 17 s on 4 vCPUs (Intel Xeon).", "r²SCAN+rVV10+SOC single point with band energies, 2 runs (20 atoms, 3×3×3 k-mesh): 10 s (bands at 11 k-points) and 14 s (with a search for the band edges over many further k-points) on 16 vCPUs (Intel Xeon).", "Together these used 31 vCPU-minutes."]}}